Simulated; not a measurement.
{"formula": "SmAlO3", "space_group": "Pnma", "property": "relaxed structure and ground state", "method": {"name": "RPBE", "program": "our DFT code", "in_general": "The crystal is relaxed with density functional theory in our DFT code, a plane-wave PAW code, using RPBE, a GGA functional, with spin. DFT starts from a learned potential's guess (PET-MAD or PET-OMat) where that lies near the starting structure, and from the starting structure too where the guess goes far. A few collinear magnetic orders are tried wherever a moment survives, and the relaxation keeps the starting symmetry unless such an order lowers it. All this is at 0 K, for perfectly ordered crystals, without zero-point energy, spin–orbit coupling, a Hubbard U or long-range dispersion forces.", "caveats": ["Holding 4f in the core can leave false steps in formation energy against La and Lu, which keep it in the valence. We haven't measured them in RPBE. A frozen 4f shell overstates the lanthanides' contraction. In our r²SCAN tests against measured cells, insulators' volumes were typically 2% too large with Pr or Nd and 1 to 2% too small with Dy to Tm, against 0.5% too large with Y, La or Lu.", "Our PAW files hold the 4f electrons of Sm in the core, as those of a trivalent ion, so its 4f moments and levels are left out unless a method treats that shell by name."]}, "notes": ["Sm is calculated as trivalent, with its 4f electrons held in the core, so their moment and levels are left out. Its PAW file is pslibrary's, regenerated by Quantum ESPRESSO 7.5's atomic code with an added f projector that was set by agreement with VASP.", "Holding 4f in the core can leave false steps in formation energy against La and Lu, which keep it in the valence. We haven't measured them in RPBE. A frozen 4f shell overstates the lanthanides' contraction. In our r²SCAN tests against measured cells, insulators' volumes were typically 2% too large with Pr or Nd and 1 to 2% too small with Dy to Tm, against 0.5% too large with Y, La or Lu."], "values": {"volume_Å3_per_atom": 11.04, "density_g_per_cm3": 6.78, "formation_energy_eV_per_atom": -3.045, "band_gap_eV": 4.95, "least_direct_gap_eV": 4.95, "magnetic_order_without_4f_moments": "none"}, "structure": {"cell": {"a": 5.418, "b": 7.608, "c": 5.356}, "sites": [["Sm", "4c", 0.039, 0.25, 0.4904], ["Al", "4a", 0, 0, 0], ["O", "4c", 0.4846, 0.25, 0.5739], ["O", "8d", 0.2166, 0.5396, 0.7176]], "relaxed_in": "RPBE", "starting_structure": "a measured one from the Crystallography Open Database", "before_relaxation": {"space_group": "Pnma", "cell": {"a": 5.29, "b": 7.474, "c": 5.291}, "sites": [["Sm", "4c", 0.024, 0.25, 0.495], ["Al", "4a", 0, 0, 0], ["O", "4c", 0.4903, 0.25, 0.5644], ["O", "8d", 0.223, 0.5335, 0.7234]]}}, "measured": ["Measured at an unlisted temperature: a = 5.290 Å, b = 7.474 Å and c = 5.291 Å (Marezio et al., Journal of Solid State Chemistry 4, 11, 1972; COD 1524853). The relaxed volume is 5.5% larger. In the measured cell, the relaxed fractional coordinates put every atom within 0.09 Å of its measured place."], "notes_on_the_results": {"notes": ["Relaxed SmAlO₃: space group Pnma, 20 atoms in the primitive cell, 11.04 Å³ per atom, 6.78 g/cm³", "Neighbours: Sm has 10 O (8 at 2.35 to 2.69 and 2 at 3.04 Å) [2 more O at 3.22 Å]. Al has 6 O (4 at 1.94 and 2 at 1.95 Å) [AlO₆ octahedron]. O1 has 2 Al at 1.94 Å (156° apart) and 4 Sm (1 at 2.35, 1 at 2.46 and 2 at 3.04 Å). O2 has 2 Al at 1.94 and 1.95 Å (157° apart) and 3 Sm (1 at 2.39, 1 at 2.54 and 1 at 2.69 Å). The shortest Sm–Al distance is 3.14 Å, Sm–Sm 3.74 Å and Al–Al 3.80 Å.", "Formation energy: −3.045 eV per atom, from rhombohedral Sm (space group R-3m), fcc Al (space group Fm-3m) and O₂ molecules.", "Magnetism: no moments survive from a start with parallel spins. Sm's 4f moment is left out, since its 4f electrons are held in the core.", "Band gap (RPBE): 4.95 eV, direct, at Γ. The valence bands are as high at the zone-boundary point k = (0.5, 0, 0.5), to within 0.01 eV. Here k is in the reciprocal axes of the conventional cell."]}, "run_times": {"this_calculation": ["The learned potential PET-OMat, first guess at the structure, which DFT may not use (20 atoms): 14 s on 4 vCPUs (AMD EPYC).", "Our DFT code, RPBE single point, 2 runs (20 atoms): 6 s (200 k-points) and 7 s (54 k-points, spin-polarised) on 4 vCPUs (AMD EPYC).", "Our DFT code, RPBE relaxation (20 atoms, 54 k-points, 7 steps): 22 s on 4 vCPUs (AMD EPYC).", "Our DFT code, RPBE single point with band energies, 2 runs (20 atoms, 36 k-points): 4 s (bands at 18 k-points) and 10 s (bands at 72 k-points) on 4 vCPUs (AMD EPYC).", "Together these used 4.2 vCPU-minutes."]}}